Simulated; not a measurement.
{"formula": "LuZrGe4", "space_group": "Amm2", "property": "relaxed structure and formation energy", "method": {"name": "r²SCAN", "program": "dft", "known_error": "On alloys and other crystals with few anions or none in our tests, it missed measured formation enthalpies by 0.05 eV per atom and volumes by 1.5% on average. Its competing phases and elements may have used any of our builds. Put on one zero, their energies agreed within 0.13 meV per atom in nine of ten, but about one magnetic run in fifty ended in another state."}, "notes": ["A learned potential took the relaxation's first steps, and DFT finished it. No distortion of lower symmetry was looked for, except any that an order of spins or orbitals brings, so the crystal may be unstable against one.", "The hull is built from a list of measured and predicted phases of these elements, in the same method. Most of those were relaxed by a learned potential and then loosely by DFT, which in a few left the potential's cell as it was.", "In our tests the cohesive energies of 22 transition metals missed by 0.4 eV per atom on average, and a compound carries its elements' errors in proportion.", "The states at the Fermi level are averaged over about 0.1 eV.", "A label such as Ge1 counts that element's sites, in the structure's order.", "The formation energy is relative to hcp Lu (ferromagnetic in r²SCAN, unlike the real metal; the moments lower that metal by about 25 meV per Lu atom), ω-Zr (lower in r²SCAN than its usual form) and diamond Ge.", "Our list of phases has no other structure of this formula, so none was compared."], "structure": {"cell": {"a": 3.791, "b": 3.863, "c": 15.618}, "sites": [["Lu", "2a", 0, 0, 0], ["Zr", "2b", 0.5, 0, 0.2134], ["Ge", "2a", 0, 0, 0.3547], ["Ge", "2a", 0, 0, 0.665], ["Ge", "2b", 0.5, 0, 0.5574], ["Ge", "2b", 0.5, 0, 0.8523]], "relaxed_in": "r²SCAN", "before_relaxation": {"source": "a calculated one from the Open Quantum Materials Database", "space_group": "Amm2", "cell": {"a": 3.829, "b": 3.9, "c": 15.434}, "sites": [["Lu", "2a", 0, 0, 0], ["Zr", "2b", 0.5, 0, 0.2099], ["Ge", "2a", 0, 0, 0.3533], ["Ge", "2a", 0, 0, 0.6638], ["Ge", "2b", 0.5, 0, 0.551], ["Ge", "2b", 0.5, 0, 0.8504]]}}, "values": {"formation_energy_eV_per_atom": -0.616, "energy_above_hull_meV_per_atom": 0, "cohesive_energy_eV_per_atom": 4.87, "band_gap_eV": 0.0, "states_at_fermi_level_per_eV_per_atom": 0.27, "unenhanced_sommerfeld_coefficient_mJ_per_K2_per_mol_of_atoms": 0.63, "density_g_per_cm3": 8.08, "volume_Å3_per_atom": 19.06, "magnetic_order": "none", "dimensions_of_bonding": 3, "is_polar": true, "nearest_neighbours_Å": {"Ge–Ge": 2.53, "Zr–Ge": 2.81, "Lu–Ge": 2.85}, "neighbours": {"Lu": "10 Ge at 2.85 to 3.22 Å", "Zr": "10 Ge at 2.81 to 3.11 Å", "Ge1": "4 Ge at 2.71 Å, 2 Zr at 2.91 Å and 2 Lu at 2.98 Å", "Ge2": "2 Ge at 2.53 Å (97° apart), 4 Zr at 2.81 Å and 2 Lu at 3.22 Å", "Ge3": "2 Ge at 2.53 Å (97° apart), 4 Lu at 2.85 Å and 2 Zr at 3.11 Å", "Ge4": "4 Ge at 2.71 Å, 2 Zr at 2.90 Å and 2 Lu at 2.99 Å"}, "shortest_distances_of_other_pairs_Å": {"Lu–Lu": 3.79, "Zr–Zr": 3.79, "Lu–Zr": 3.83}, "lowest_mixture_of_other_formulas": [{"formula": "ZrGe2", "space_group": "Cmcm", "share_of_atoms": 0.5, "formation_energy_eV_per_atom": -0.625, "structure_is_from": "the Materials Project"}, {"formula": "Lu3Ge4", "space_group": "Cmcm", "share_of_atoms": 0.389, "formation_energy_eV_per_atom": -0.763, "structure_is_from": "the Materials Project"}, {"formula": "Ge", "share_of_atoms": 0.111}], "energy_above_that_mixture_meV_per_atom": -7}, "notes_on_the_results": {"notes": ["The relaxed crystal is itself among the listed phases, one from OQMD.", "No lower state came from starting with parallel or opposed spins."]}, "run_times": {"relaxation_and_ground_state": ["The learned potential PET-MAD, first guess at the structure, which DFT may not use (6 atoms): 12 s on 4 vCPUs (AMD EPYC).", "r²SCAN single point, 13 runs: from 5 s (6 atoms, 336 k-points, light settings) to 35 s (6 atoms, 270 k-points, spin-polarised, light settings) on 4 vCPUs, summing to 4.2 min.", "r²SCAN relaxation (6 atoms, 320 k-points, 6 steps): 12 s on 4 vCPUs (AMD EPYC 9R45).", "r²SCAN single point with band energies (6 atoms, 384 k-points, bands at 302 k-points): 15 s on 4 vCPUs (AMD EPYC 9R45).", "Together these used 19 vCPU-minutes."]}}